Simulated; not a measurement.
{"formula": "TbCo12B6", "space_group": "R-3m", "property": "electric field gradients and quadrupole couplings", "method": {"name": "r²SCAN", "program": "our DFT code", "known_error": "In our tests on 74 crystals, none a known magnet or with a U, 83 quadrupole couplings lay typically 10% from the measured ones, but small ones can be far off, and in four salts with nearly degenerate d orbitals Fe's Mössbauer splittings were mostly 1.6 to 3 times too large."}, "notes": ["The gradients are for atoms at rest. Vzz is the tensor's principal value of largest size. A coupling is the size of eQVzz/h, for the isotope's tabulated quadrupole moment Q (Stone, IAEA, INDC(NDS)-0833, 2021). A site's number counts its element's sites in the structure's order.", "The gradients are those of the magnetic state, whose order, uneven filling of the orbitals or slight distortion can give a site a gradient or an asymmetry that the structure's symmetry forbids. Where it makes a site's atoms differ, the largest is given. An NQR line leaves out the hyperfine field of that order, which would split it.", "In our tests on five metals of lanthanides with 4f in the core, each relaxed in both codes, our DFT code's and VASP's gradients at atoms other than the lanthanide and Pt differed by up to a quarter, and small ones and their asymmetries by more.", "Any hyperfine field from the 4f moments of Tb is left out.", "The remaining notes are on the crystal's structure and ground state.", "Tb is calculated as trivalent, with its 4f electrons held in the core, so their moment and levels are left out. Its PAW file is pslibrary's, regenerated with an added f projector that was set by agreement with VASP.", "r²SCAN puts the magnetic metals Cr, Fe and Co too low in energy beside many of their compounds, so one that has been made can seem unstable, most of all where that element is among its competing phases.", "r²SCAN can give a metal moments that are too large, or that the real one lacks, and can choose the wrong order."], "caution": "Some of these results are doubtful; see the notes after them.", "values": {"sites": {"Tb": {"Vzz_1e21_V_per_m2": null}, "Co1": {"Vzz_1e21_V_per_m2": 2.44, "asymmetry": 0.78, "isotope": "59Co", "quadrupole_coupling_size_MHz": 24.8, "highest_NQR_line_MHz": 4.97}, "Co2": {"Vzz_1e21_V_per_m2": -3.21, "asymmetry": 0.31, "isotope": "59Co", "quadrupole_coupling_size_MHz": 32.6, "highest_NQR_line_MHz": 6.91}, "B": {"Vzz_1e21_V_per_m2": 0.72, "asymmetry": 0.66, "Vzz_axis": "at 68° to its shortest bond (to Co)", "isotope": "11B", "quadrupole_coupling_size_MHz": 0.708, "highest_NQR_line_MHz": 0.379}}}, "structure": {"cell": {"a": 9.343, "c": 7.357}, "sites": [["Tb", "3a", 0, 0, 0], ["Co", "18g", 0.3674, 0, 0.5], ["Co", "18h", 0.0907, 0.9093, 0.3671], ["B", "18h", 0.1492, 0.8508, 0.6199]], "relaxed_in": "r²SCAN", "starting_structure": "a calculated one from the Materials Project"}, "ground_state": {"method": "r²SCAN", "program": "our DFT code", "energy_above_hull_meV_per_atom": 20, "magnetic_order_without_4f_moments": "ferromagnetic"}, "notes_on_the_results": {"notes": ["In 10²¹ V/m², Vzz comes out as −3.48 (asymmetry 0.00) at Tb. That isn't given as a value, since the 4f electrons are frozen as a round shell, which leaves out their own gradient.", "By Löwdin's projections, B's p orbital along the axis of Vzz holds 0.91 electrons, and the two across it 0.96 each on average. These counts move charge from anions to cations, so they compare only between sites with like neighbours, and to about 0.03 electron. In our tests an imbalance of under 0.2 electron followed the gradient poorly.", "At Co1 and Co2, a coarser mesh of k-points may change the gradient by up to a quarter, or by 0.04 × 10²¹ V/m² where it is small."]}, "run_times": {"this_property": ["Our DFT code, r²SCAN single point with electric field gradients, 2 runs (19 atoms, spin-polarised): 44 s (540 k-points) and 87 s (11×11×11 k-mesh) on 16 vCPUs (AMD EPYC).", "Our DFT code, r²SCAN single point (19 atoms, 1,024 k-points, spin-polarised): 96 s on 16 vCPUs (AMD EPYC).", "Together these used 61 vCPU-minutes."]}}